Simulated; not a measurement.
{"material": "amorphous In₆₀Sn₄₀ oxide", "family": "amorphous oxide semiconductors", "design": {"base": "Sn", "second": "In", "second_percent": 60, "third": null, "third_percent": 0, "fourth": null, "fourth_percent": 0}, "nominal_atomic_percent": {"In": 22.22, "O": 62.96, "Sn": 14.81}, "method": "One cell of this glass, which learned potentials quenched from the melt and DFT then relaxed. One cell's values scatter about the glass's. Springs kept the hot anions from pairing. So fast a quench leaves more disorder than a real glass has, and the composition may really crystallise or unmix. VASP then calculated the cells in r²SCAN+rVV10 at one k-point, without spin. A cell counts as relaxed if no force is over 0.15 eV/Å. A learned potential proposes how the ions follow a strain or a field, and directions in which it slides are pinned. That can leave one cell's modulus a fifth too high. The moduli are Voigt's averages, an upper bound. Neighbours are counted within 1.32 times the cation's usual distance to its three nearest anions, and their means are over the cations. The mean bond length averages each kind of bond's median. The formation energy is from the elements' crystals and molecules, whose runs had their own cutoff and k-meshes, with no correction. The electrons' responses are plain r²SCAN's. The spectrum is of independent electrons on a finer mesh, with the empty bands raised by HSE06's shift. Tauc's line is fitted where α is 30,000 to 200,000 per cm, and no gap is given where it ends well below the cells' lowest transitions. The index is at 633 nm, from ε∞ in a finite field, with that spectrum's dispersion.", "check_against_measurements": {"summary": "Against measurements on dense films and bulk glasses of oxides and oxynitrides, this method's mean error, and its root-mean-square error in a change, were: density 1% low and 5% (45 cases); Young's modulus 18% low and 21% (29 cases); index 1% high and 3% (34 cases); dielectric constant κ 3% low and 37% (76 cases); Tauc gap 13% low and 23% (31 cases, and 1 with no value). Over amorphous materials of all sorts, they were 1% high and 2% for 50 bond lengths, and 1% high and 13% for 53 coordination numbers. No formation energy or thermal conductivity was compared.", "properties": {"density": {"bar": "met", "least_change_taken_as_resolved": "12%"}, "Young's modulus": {"bar": "missed, with an error in a change of 21% (23% among films), against a bar of 11% and 64% for predicting no change", "least_change_taken_as_resolved": "26%"}, "refractive index": {"bar": "missed, with an error in a change of 4.1% among films, against a bar of 3.5% and 19% for predicting no change", "least_change_taken_as_resolved": "7%"}, "dielectric constant κ": {"bar": "missed, with an error in a change of 37% (45% among films), against a bar of 15% and 90% for predicting no change", "least_change_taken_as_resolved": "57%"}, "mean bond length": {"bar": "missed, with an error in a change of 2.7% among films, against a bar of 2% and 22% for predicting no change", "least_change_taken_as_resolved": "4%"}, "mean coordination number": {"bar": "missed, with an error in a change of 13% (15% among films), against a bar of 10% and 69% for predicting no change", "least_change_taken_as_resolved": "17%"}}}, "atoms_in_the_cell": {"In": 22, "O": 61, "Sn": 14}, "density_g_per_cm3": 6.876, "youngs_modulus_gpa": 121.398, "mean_coordination": 5.778, "mean_bond_length_angstrom": 2.126, "formation_energy_ev_per_atom": -1.798, "bulk_modulus_gpa": 121.083, "shear_modulus_gpa": 45.539, "failures": [], "structure_from_the_learned_potential": {"cubic_cell_side_angstrom": 10.785, "positions_angstrom": {"In": [[10.678, 3.124, 0.481], [6.275, 5.891, 7.601], [2.777, 1.11, 9.593], [5.522, 9.653, 7.883], [1.03, 4.724, 3.26], [8.366, 4.557, 9.367], [2.941, 1.92, 1.903], [5.225, 7.062, 10.158], [8.209, 7.92, 9.922], [6.012, 2.492, 0.641], [3.361, 4.708, 6.999], [7.856, 0.165, 2.603], [9.947, 8.012, 2.985], [8.262, 0.751, 5.957], [8.165, 0.945, 9.735], [5.211, 10.674, 4.491], [4.939, 9.879, 1.004], [0.161, 1.801, 3.921], [3.311, 4.305, 10.228], [7.861, 8.364, 6.058], [6.846, 7.633, 2.577], [0.7, 7.317, 5.856]], "O": [[4.63, 1.42, 6.065], [1.907, 2.541, 0.125], [1.032, 8.836, 7.383], [0.273, 5.347, 7.13], [6.862, 2.942, 9.478], [6.677, 1.237, 4.067], [10.184, 3.159, 5.724], [5.331, 4.121, 6.721], [3.384, 10.672, 7.914], [7.06, 8.242, 8.17], [9.401, 9.852, 6.448], [0.446, 8.182, 1.186], [4.276, 3.599, 1.224], [3.599, 9.308, 4.886], [4.011, 2.664, 8.825], [1.372, 10.213, 9.778], [9.586, 6.435, 9.576], [1.939, 7.264, 9.661], [10.171, 3.581, 2.57], [2.702, 6.324, 5.792], [1.142, 1.252, 7.783], [10.378, 3.741, 9.163], [2.526, 5.97, 2.737], [6.351, 0.598, 8.565], [2.004, 4.416, 8.612], [6.134, 6.971, 5.861], [9.183, 9.615, 1.715], [10.628, 5.913, 4.377], [7.912, 4.623, 4.367], [9.955, 1.184, 0.158], [8.81, 6.561, 2.031], [4.405, 5.664, 8.742], [6.398, 5.651, 1.859], [4.32, 8.987, 9.836], [6.951, 6.064, 9.647], [4.883, 7.098, 3.461], [8.155, 8.482, 3.977], [7.007, 0.659, 0.696], [9.277, 1.221, 7.977], [7.177, 2.456, 6.307], [1.097, 0.265, 2.132], [3.895, 6.152, 0.641], [0.902, 8.475, 4.065], [3.091, 8.83, 1.741], [9.243, 0.775, 4.072], [4.678, 4.042, 4.061], [9.402, 7.062, 6.265], [2.197, 3.096, 6.276], [6.973, 3.099, 2.432], [1.515, 0.409, 4.943], [3.721, 0.443, 3.095], [8.066, 4.825, 7.331], [6.531, 10.024, 6.015], [9.463, 9.666, 9.661], [6.55, 8.321, 0.484], [1.207, 5.254, 0.376], [4.217, 0.959, 0.389], [6.068, 9.685, 2.751], [4.108, 8.147, 7.332], [8.712, 3.899, 0.471], [1.862, 2.871, 3.379]], "Sn": [[2.237, 9.843, 3.399], [2.126, 7.127, 1.04], [8.25, 4.66, 2.264], [4.531, 5.308, 2.528], [2.644, 8.823, 8.602], [0.494, 3.213, 7.424], [6.402, 3.19, 4.526], [10.533, 10.37, 8.002], [9.317, 5.095, 5.798], [2.702, 1.122, 6.344], [10.764, 10.15, 0.603], [4.276, 7.488, 5.345], [5.729, 2.366, 7.756], [0.578, 5.755, 9.225]]}}, "structure_relaxed_by_dft": {"cubic_cell_side_angstrom": 10.764, "positions_angstrom": {"In": [[10.66, 3.12, 0.488], [6.264, 5.874, 7.582], [2.772, 1.103, 9.576], [5.513, 9.63, 7.871], [1.023, 4.727, 3.245], [8.349, 4.549, 9.359], [2.941, 1.924, 1.9], [5.214, 7.051, 10.132], [8.197, 7.9, 9.927], [6.004, 2.497, 0.638], [3.345, 4.693, 6.977], [7.843, 0.18, 2.585], [9.925, 7.97, 2.972], [8.25, 0.75, 5.93], [8.155, 0.948, 9.707], [5.203, 10.646, 4.483], [4.943, 9.869, 0.998], [0.157, 1.807, 3.908], [3.319, 4.291, 10.201], [7.847, 8.339, 6.054], [6.826, 7.623, 2.569], [0.694, 7.307, 5.84]], "O": [[4.628, 1.425, 6.049], [1.906, 2.539, 0.122], [1.03, 8.816, 7.367], [0.286, 5.323, 7.105], [6.836, 2.948, 9.455], [6.668, 1.24, 4.067], [10.154, 3.141, 5.706], [5.32, 4.116, 6.694], [3.387, 10.645, 7.886], [7.054, 8.225, 8.165], [9.388, 9.829, 6.428], [0.453, 8.175, 1.186], [4.265, 3.599, 1.234], [3.581, 9.289, 4.885], [4.001, 2.65, 8.795], [1.377, 10.184, 9.765], [9.574, 6.422, 9.563], [1.935, 7.246, 9.639], [10.138, 3.577, 2.573], [2.681, 6.305, 5.771], [1.147, 1.24, 7.77], [10.353, 3.728, 9.152], [2.517, 5.979, 2.739], [6.36, 0.595, 8.536], [1.999, 4.389, 8.599], [6.121, 6.952, 5.842], [9.153, 9.581, 1.703], [10.583, 5.916, 4.348], [7.89, 4.619, 4.361], [9.929, 1.184, 0.17], [8.79, 6.546, 1.974], [4.394, 5.635, 8.73], [6.377, 5.64, 1.847], [4.31, 8.976, 9.814], [6.936, 6.047, 9.633], [4.871, 7.091, 3.458], [8.147, 8.419, 3.978], [6.99, 0.66, 0.687], [9.284, 1.236, 7.957], [7.179, 2.459, 6.3], [1.093, 0.273, 2.126], [3.886, 6.144, 0.637], [0.9, 8.456, 4.053], [3.093, 8.822, 1.736], [9.233, 0.76, 4.049], [4.659, 4.057, 4.067], [9.389, 7.046, 6.285], [2.182, 3.086, 6.254], [6.94, 3.095, 2.436], [1.5, 0.407, 4.935], [3.714, 0.455, 3.101], [8.054, 4.81, 7.321], [6.516, 9.994, 6.003], [9.451, 9.644, 9.632], [6.532, 8.312, 0.488], [1.186, 5.247, 0.393], [4.214, 0.965, 0.39], [6.065, 9.672, 2.752], [4.098, 8.109, 7.323], [8.672, 3.857, 0.477], [1.859, 2.878, 3.368]], "Sn": [[2.229, 9.826, 3.39], [2.126, 7.118, 1.039], [8.225, 4.652, 2.258], [4.514, 5.307, 2.524], [2.64, 8.807, 8.584], [0.48, 3.187, 7.412], [6.378, 3.19, 4.53], [10.514, 10.346, 7.98], [9.299, 5.084, 5.788], [2.701, 1.122, 6.322], [10.74, 10.13, 0.604], [4.258, 7.47, 5.337], [5.724, 2.362, 7.736], [0.582, 5.734, 9.206]]}}, "run_times": ["melt and quench on the learned potential PET-MAD-S 1.6 (with VASP's single points, to correct its pressure), 6 runs (97 to 100 atoms): 2,542 to 9,800 s each on 16 vCPUs (AMD EPYC, Intel Xeon).", "r²SCAN+rVV10 relaxation in VASP, 6 runs (97 to 100 atoms): 410 to 1,979 s each on 16 vCPUs (AMD EPYC, Intel Xeon).", "r²SCAN response to a field in VASP, 4 runs (97 to 100 atoms): 1,586 to 3,562 s each on 16 vCPUs (AMD EPYC, Intel Xeon).", "r²SCAN+rVV10 force constants in VASP, 4 runs (97 to 100 atoms): 699 to 1,330 s each on 16 vCPUs (AMD EPYC, Intel Xeon).", "r²SCAN+rVV10 elastic constants in VASP, 6 runs (97 to 100 atoms): 1,182 to 2,134 s each on 16 vCPUs (AMD EPYC, Intel Xeon).", "HSE06 levels in VASP, 4 runs (97 to 100 atoms): 287 to 420 s each on 16 vCPUs (AMD EPYC).", "r²SCAN optical spectrum in VASP, 4 runs (97 to 100 atoms): 1,245 to 1,935 s each on 16 vCPUs (AMD EPYC, Intel Xeon)."]}